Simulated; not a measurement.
{"formula": "SrCaCuF6", "space_group": "P-31c", "property": "magnetic ground state among collinear orders", "method": {"name": "r²SCAN", "program": "dft", "known_error": "On insulators without a U in our tests, it told rightly whether a magnet has a net moment or is an antiferromagnet in 124 of 135, missed measured ordered moments by 0.4 μB on average, and gave an order to 9 of 22 that really have none. Its competing phases and elements may have used any of our builds. Put on one zero, their energies agreed within 0.13 meV per atom in nine of ten, but about one magnetic run in fifty ended in another state."}, "notes": ["The moments are spins alone, and a site's is that within a sphere whose radius is about 0.4 of its atom's shortest bond."], "caution": "Some of these results are doubtful; see the notes after them.", "structure": {"cell": {"a": 5.589, "c": 10.282}, "sites": [["Sr", "2b", 0, 0, 0], ["Ca", "2c", "1/3", "2/3", 0.25], ["Cu", "2d", "2/3", "1/3", 0.25], ["F", "12i", 0.0291, 0.367, 0.6397]], "relaxed_in": "r²SCAN", "starting_structure": "a calculated one from the Alexandria database"}, "values": {"magnetic_order": "ferromagnetic", "kind_of_order_is_decided_in_this_method": false, "net_moment_μB_per_formula_unit": 1.0, "magnetisation_T": 0.084, "site_moments_μB": {"Cu": 0.79, "F": [0.06, 0.02]}}, "ground_state": {"method": "r²SCAN", "program": "dft", "energy_above_hull_meV_per_atom": 105}, "notes_on_the_results": {"notes": ["The lowest orders that were compared lie within 1 meV per magnetic atom of each other, so in this method the crystal would order only below about 10 K, if at all, unless other pairs of spins couple more strongly.", "The magnetic order is undecided, since the lowest states are too close to rank with confidence. One of them has opposed spins and no net moment, and the values are for another.", "This is the lowest state found from 15 collinear starts. With the two compared states relaxed and with the full k-points, the best other state, in which the share of Cu–Cu pairs that are opposed is none at 5.46 Å, none at 5.65 Å and all at 6.01 Å, lies within 0.1 meV per Cu of it. The gap depends on the order: in r²SCAN and on the same k-points, another state, with opposed spins and no net moment, has a gap that is 0.07 eV wider.", "Parallel spins gain 292 meV per Cu on leaving the crystal's symmetry, under which the electrons share a degenerate level's orbitals equally. That comes from filling some of those orbitals rather than others, together with the distortion, and mostly from the filling if the atoms hardly move.", "A distortion to a lower symmetry strains the crystal by up to 2.9% and shifts atoms by up to 0.09 Å, which is averaged out in the structure that is given. Before that averaging, Cu has 6 F (2 at 1.90 and 4 at 2.10 Å).", "Without a U, the gap in r²SCAN of a compound with moments on an open d shell can be several times too narrow."]}}